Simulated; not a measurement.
{"formula": "Tl2SeO4", "space_group": "Pnma", "property": "relaxed structure and ground state", "method": {"name": "rVV10", "program": "VASP 6.6.1", "in_general": "The crystal is relaxed with density functional theory in VASP, a plane-wave PAW code, using rVV10, a nonlocal van der Waals functional, with spin. DFT starts from a learned potential's guess (PET-MAD or PET-OMat) where that lies near the starting structure, and from the starting structure too where the guess goes far. A few collinear magnetic orders are tried wherever a moment survives, and the relaxation keeps the starting symmetry unless such an order lowers it. All this is at 0 K, for perfectly ordered crystals, without zero-point energy, spin–orbit coupling or a Hubbard U. VASP gives the energies, forces and stresses, and our own optimiser moves the atoms and the cell, with the stress corrected for the finite cutoff.", "caveats": ["Spin–orbit coupling, which is left out, may narrow this gap. In our tests on 202 insulators with thallium, pooled over methods from PBE and r²SCAN to hybrids and G₀W₀, it took 0.15 eV off the gap in the median, and up to 1.0."]}, "values": {"volume_Å3_per_atom": 18.9, "density_g_per_cm3": 6.92, "formation_energy_eV_per_atom": -0.884, "band_gap_eV": 2.9, "least_direct_gap_eV": 2.9, "magnetic_order": "none"}, "structure": {"cell": {"a": 7.959, "b": 6.076, "c": 10.945}, "sites": [["Tl", "4c", 0.0054, 0.25, 0.2115], ["Tl", "4c", 0.3329, 0.25, 0.9188], ["Se", "4c", 0.2855, 0.25, 0.5768], ["O", "4c", 0.2081, 0.25, 0.4316], ["O", "4c", 0.4976, 0.25, 0.5763], ["O", "8d", 0.2122, 0.0208, 0.6476]], "relaxed_in": "rVV10", "starting_structure": "a measured one from the Crystallography Open Database", "before_relaxation": {"space_group": "Pnma", "cell": {"a": 7.938, "b": 6.084, "c": 10.965}, "sites": [["Tl", "4c", 0.0017, 0.25, 0.2162], ["Tl", "4c", 0.3283, 0.25, 0.9164], ["Se", "4c", 0.2915, 0.25, 0.5784], ["O", "4c", 0.218, 0.25, 0.4399], ["O", "4c", 0.495, 0.25, 0.5768], ["O", "8d", 0.2202, 0.032, 0.6448]]}}, "measured": ["Measured at 30 K: a = 7.938 Å, b = 6.084 Å and c = 10.965 Å (Journal of Solid State Chemistry 177, 1127, 2004; COD 1533173). The relaxed volume is 0.1% smaller. In the measured cell, the relaxed fractional coordinates put every atom within 0.12 Å of its measured place. One Se atom's 4 nearest O in the measured crystal lie at a mean of 1.62 Å, and in the relaxed one the same atoms lie at a mean of 1.70 Å. Either the calculation or the measurement may be at fault, since published coordinates are often much less sure than the cell."], "notes_on_the_results": {"notes": ["Relaxed Tl₂SeO₄: space group Pnma, 28 atoms in the primitive cell, 18.90 Å³ per atom, 6.92 g/cm³", "Neighbours: Tl1 has 9 O at 2.84 to 3.38 Å. Tl2 has 5 O (1 at 2.67, 2 at 3.02 and 2 at 3.06 Å) [5 more O at 3.40 to 3.42 Å]. Se has 4 O (1 at 1.69 and 3 at 1.70 Å) [SeO₄ tetrahedron]. O1 has 1 Se at 1.70 Å and 4 Tl (1 at 2.84, 1 at 2.90 and 2 at 3.06 Å). O2 has 1 Se at 1.69 Å and 4 Tl (1 at 2.67, 1 at 3.15 and 2 at 3.38 Å). O3 has 1 Se at 1.70 Å and 3 Tl (1 at 2.84, 1 at 2.87 and 1 at 3.02 Å). The shortest Tl–Se distance is 3.60 Å.", "DFT ends in this structure from the starting structure. From a learned potential's guess it ends with 24 of the 28 atoms over 0.15 Å from their places here, by up to 0.53 Å for O, in a cell that is strained by up to 3%. That is 24 meV lower for all 28 atoms together.", "Formation energy: −0.884 eV per atom, from hcp Tl (space group P6_3/mmc), trigonal Se (space group P3_121) and O₂ molecules.", "Magnetism: no moments survive from a start with parallel spins.", "Band gap (rVV10): 2.90 eV, direct, at a point near k = (0.36, 0, 0). The valence bands are as high at a point near k = (0.25, 0.17, 0), to within 0.01 eV. Spin–orbit coupling, which is left out, may narrow this gap. In our tests on 202 insulators with thallium, pooled over methods from PBE and r²SCAN to hybrids and G₀W₀, it took 0.15 eV off the gap in the median, and up to 1.0. Here k is in the reciprocal axes of the conventional cell."]}, "run_times": {"this_calculation": ["The learned potential PET-MAD, first guess at the structure, which DFT may not use (28 atoms): 12 s on 4 vCPUs (AMD EPYC).", "VASP, rVV10 single point, 2 runs (28 atoms, 12 k-points, spin-polarised, light settings): 2.7 to 11 min each on 32 vCPUs (AMD EPYC).", "The learned potential PET-OMat, finite-difference Hessian to precondition DFT's relaxation, 5 runs (28 atoms): 9 to 16 s each on 4 vCPUs (AMD EPYC), summing to 66 s.", "VASP, rVV10 relaxation, 5 runs (28 atoms): from 5.7 min (12 k-points, 3 steps) to 12 min (12 k-points, 9 steps) on 32 vCPUs, summing to 41 min.", "VASP, rVV10 single point with band energies (28 atoms, 24 k-points, bands at 80 k-points): 9.2 min on 32 vCPUs (AMD EPYC).", "Together these used 34 vCPU-hours."]}}